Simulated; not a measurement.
{"material": "A free film of monoclinic (P2₁/c) HfO2 with (111) faces, 6 layers of cations thick, at its crystal's own lattice, bare, doped with 1 × (1 Si for Hf) in the cell", "series": ["A free film of HfO2, 6 layers of cations thick, with 4 in each, at its crystal's own lattice, doped with 1 × (1 Si for Hf) in the cell. What changes is the phase and its face.", "A free film of a compound in the phase monoclinic (P2₁/c) with (111) faces, 6 layers of cations thick, at its crystal's own lattice, bare, doped with 1 × (1 Si for the host's cation) in the cell. What changes is the compound.", "A free film of monoclinic (P2₁/c) HfO2 with (111) faces, 6 layers of cations thick, at its crystal's own lattice, bare, doped with 1 × (a dopant's neutral group) in the cell. What changes is the dopant."], "method": "Plane-wave PAW DFT in VASP 6.6.1, with static nuclei and a 600 eV cutoff, on a neutral periodic film of Hf23SiO48 with 14 Å of vacuum and a dipole correction. It was cut from the crystal's r²SCAN+rVV10 structure (indexed on a cell of 5.087, 5.183 and 5.249 Å at 90.0°, 99.3° and 90.0°), with a face of 7.262 × 7.377 Å at 114.9°. Energies are on a 1×2 k-mesh that is shifted off Γ. Levels are on a 2×2 one with Γ, which can miss a band's edge, and so are HSE06's energies, as differences from r²SCAN+rVV10's. One-shot HSE06 is HSE06's energy and levels on r²SCAN+rVV10's orbitals, without self-consistency. There is no vibrational energy, substrate or electrode. The cell has 24 cation sites, 4 in each layer, so the dopants aren't dilute. At each depth the learned potential PET-MAD, with an electrostatic term of ours, searched their sites and surroundings, from the undoped film's r²SCAN+rVV10 structure. The dopants stay in the named layers of cations, or for an anion beside them, and anything that only balances their charge may lie about a layer further. The middle is only 2 layers under a face's, so it isn't the bulk. It is both central layers, which dopants may share, so the sign of the vacuum's step there can depend on which the search took. r²SCAN+rVV10 relaxed the lowest few, with every atom free and steps from PET-MAD, and the other functionals' values are single points on the lowest that keeps the phase, or failing that the lowest. For the solution energy the undoped film takes up 1 cation of α-cristobalite and gives off 1 cation of monoclinic HfO2. By our own mark, a doped film keeps its phase if the bonds of the half of its cations that lie furthest from the dopants are, as vectors, within 0.16 Å of the undoped film's on average.", "known_errors": ["r²SCAN+rVV10's segregation energies, against 4 estimated from annealed surfaces (Y in ZrO2 and Al2O3, Ca in MgO and Mg in Al2O3): 143% off on average (our mark is 50%), and 3 are too large in size; 4 of 4 have the right sign. This missed our marks. Their trends across dopants, and the solution energies, are unchecked.", "The crystals' ionisation energies in HSE06, one-shot or self-consistent, against 9 from photoemission on oxides and GaN: 7% off on average (our mark is 10%), and 3 are too large in size; the changes between them are 71% off (mark 50%), and 24 of 27 go the right way. This missed our marks.", "A search with twice the effort, from another seed, found a lower form, by over 0.05 eV a cell, in 3 of 35 of the dopants' depths that keep their phase. The largest gain was 1.05 eV a cell, or 70% of their mean solution energy.", "In PBEsol, Quantum ESPRESSO's energies for each area differ from VASP's by 1.1% on average, in 82 of our bare films.", "On average over the 348 of our bare HfO2 films that had both, one-shot HSE06 differs from self-consistent HSE06 by 0.3% in the energy for each area, +0.05 eV (+0.6%) in the ionisation energy and +0.13 eV (+2.5%) in the gap.", "Another code, our DFT code, with its own PAW files, puts the polar, antipolar and tetragonal crystals' r²SCAN+rVV10 energies over the monoclinic's within 2.1 meV per cation of VASP's, and within 3.5%.", "A dopant's own empty level may be further off. One-shot gaps are wider than self-consistent ones by 10% in TiO2, 32% in CeO2, and within 5% of them in our other compounds that had both.", "A doped film often has several nearly tied forms, and which is lowest can change the vacuum's step by 1 eV, or as much as its whole size."], "thickness_at_the_crystal's_density_nm": 1.69, "segregation_energy_eV_per_Si": {"about": "The film's energy with the dopants there, over that with them in its middle.", "in the top layer": {"r²SCAN+rVV10": -1.802, "r²SCAN": -1.814, "PBEsol": -1.553, "LDA": -1.616, "one-shot HSE06": -1.871, "methods_agree_on_the_sign": "yes"}, "in the second layer": {"r²SCAN+rVV10": -0.64, "r²SCAN": -0.679, "PBEsol": -0.435, "LDA": -0.493, "one-shot HSE06": -0.771, "methods_agree_on_the_sign": "yes"}}, "about_the_edges": "Against the vacuum beside each face. The film's own edges are its last filled and first empty levels, wherever in the film they lie.", "the_undoped_film's_own_edges_eV": {"r²SCAN+rVV10": {"top": {"ionisation_energy": 7.18, "electron_affinity": 2.7}, "bottom": {"ionisation_energy": 7.18, "electron_affinity": 2.7}, "gap": 4.48}, "one-shot HSE06": {"top": {"ionisation_energy": 7.93, "electron_affinity": 2.24}, "bottom": {"ionisation_energy": 7.93, "electron_affinity": 2.24}, "gap": 5.69}}, "about_the_sites": "Coordinations are Hoppe's effective ones, with their weighted bond lengths, and charges are Bader's.", "with_the_dopants": {"in the top layer": {"search": "PET-MAD relaxed 177 starts, of which 0 left the phase, and r²SCAN+rVV10 relaxed 4. Of PET-MAD's starts, 3 came from the forms that like dopants or hosts take. The others ended +0.75, +0.88 and +1.08 eV from this one.", "r²SCAN+rVV10_change_in_the_bonds_far_from_them_A": 0.02, "that_change_in_each_layer_from_the_top_A": [0.6, 0.14, 0.05, 0.03, 0.01, 0.01], "solution_energy_eV_per_Si": {"r²SCAN+rVV10": 0.38, "r²SCAN": 0.494, "PBEsol": 0.397, "LDA": 0.219, "one-shot HSE06": 0.547, "methods_agree_on_the_sign": "yes"}, "change_from_the_undoped_film_in_the_top's_vacuum_over_the_bottom's_eV": {"r²SCAN+rVV10": 0.33, "r²SCAN": 0.33, "PBEsol": 0.31, "LDA": 0.31}, "the_film's_own_edges_eV": {"r²SCAN+rVV10": {"top": {"ionisation_energy": 7.29, "electron_affinity": 2.99}, "bottom": {"ionisation_energy": 6.96, "electron_affinity": 2.66}, "gap": 4.3}, "one-shot HSE06": {"top": {"ionisation_energy": 8.06, "electron_affinity": 2.52}, "bottom": {"ionisation_energy": 7.74, "electron_affinity": 2.19}, "gap": 5.54}}, "r²SCAN+rVV10_sites": [{"what": "Si", "depth_under_the_top_layer_A": 0.1, "coordination": 3.9, "bond_A": 1.645, "bader_charge_e": 3.19}]}, "in the second layer": {"search": "PET-MAD relaxed 175 starts, of which 0 left the phase, and r²SCAN+rVV10 relaxed 2. Of PET-MAD's starts, 1 came from the forms that like dopants or hosts take. The others ended +0.06 eV from this one.", "r²SCAN+rVV10_change_in_the_bonds_far_from_them_A": 0.03, "that_change_in_each_layer_from_the_top_A": [0.27, 0.34, 0.13, 0.05, 0.03, 0.01], "solution_energy_eV_per_Si": {"r²SCAN+rVV10": 1.543, "r²SCAN": 1.629, "PBEsol": 1.515, "LDA": 1.342, "one-shot HSE06": 1.646, "methods_agree_on_the_sign": "yes"}, "change_from_the_undoped_film_in_the_top's_vacuum_over_the_bottom's_eV": {"r²SCAN+rVV10": -0.03, "r²SCAN": -0.03, "PBEsol": -0.04, "LDA": -0.04}, "the_film's_own_edges_eV": {"r²SCAN+rVV10": {"top": {"ionisation_energy": 6.93, "electron_affinity": 2.55}, "bottom": {"ionisation_energy": 6.96, "electron_affinity": 2.57}, "gap": 4.38}, "one-shot HSE06": {"top": {"ionisation_energy": 7.68, "electron_affinity": 2.08}, "bottom": {"ionisation_energy": 7.71, "electron_affinity": 2.1}, "gap": 5.61}}, "r²SCAN+rVV10_sites": [{"what": "Si", "depth_under_the_top_layer_A": 3.22, "coordination": 4.0, "bond_A": 1.656, "bader_charge_e": 3.2}]}, "in the middle": {"search": "PET-MAD relaxed 178 starts, of which 0 left the phase, and r²SCAN+rVV10 relaxed 3. Of PET-MAD's starts, 4 came from the forms that like dopants or hosts take. The others ended +0.08 and +0.09 eV from this one.", "r²SCAN+rVV10_change_in_the_bonds_far_from_them_A": 0.05, "that_change_in_each_layer_from_the_top_A": [0.03, 0.05, 0.16, 0.27, 0.12, 0.06], "solution_energy_eV_per_Si": {"r²SCAN+rVV10": 2.183, "r²SCAN": 2.308, "PBEsol": 1.949, "LDA": 1.835, "one-shot HSE06": 2.417, "methods_agree_on_the_sign": "yes"}, "change_from_the_undoped_film_in_the_top's_vacuum_over_the_bottom's_eV": {"r²SCAN+rVV10": 0.29, "r²SCAN": 0.29, "PBEsol": 0.26, "LDA": 0.26}, "the_film's_own_edges_eV": {"r²SCAN+rVV10": {"top": {"ionisation_energy": 7.16, "electron_affinity": 2.77}, "bottom": {"ionisation_energy": 6.87, "electron_affinity": 2.48}, "gap": 4.39}, "one-shot HSE06": {"top": {"ionisation_energy": 7.91, "electron_affinity": 2.28}, "bottom": {"ionisation_energy": 7.62, "electron_affinity": 1.99}, "gap": 5.63}}, "r²SCAN+rVV10_sites": [{"what": "Si", "depth_under_the_top_layer_A": 8.7, "coordination": 5.3, "bond_A": 1.822, "bader_charge_e": 3.2}]}}, "r²SCAN+rVV10_structure_with_the_dopants_in_the_top_layer": {"cell_A": [[7.262, 0.0, 0.0], [-3.105, 6.691, 0.0], [0.0, 0.0, 30.0]], "fractional_positions": {"O": "0.6147 0.6645 0.7668; 0.5317 0.1423 0.7624; 0.1743 0.2908 0.7604; 0.9944 0.5496 0.7598; 0.7984 0.9810 0.7190; 0.2054 0.8834 0.7183; 0.3218 0.5827 0.7078; 0.7188 0.5076 0.6998; 0.9847 0.3432 0.6819; 0.3491 0.2545 0.6807; 0.5176 0.9597 0.6688; 0.9351 0.8353 0.6597; 0.1602 0.6635 0.6271; 0.5663 0.5322 0.6211; 0.1120 0.1702 0.6148; 0.7603 0.2599 0.6095; 0.6935 0.9054 0.5906; 0.3387 0.0065 0.5831; 0.8842 0.6467 0.5727; 0.2886 0.4991 0.5675; 0.5278 0.3315 0.5346; 0.9290 0.1801 0.5286; 0.4773 0.8267 0.5206; 0.1283 0.9281 0.5122; 0.0506 0.5633 0.4962; 0.7034 0.6674 0.4880; 0.2517 0.3144 0.4808; 0.6528 0.1599 0.4750; 0.8926 0.9926 0.4405; 0.2924 0.8375 0.4350; 0.8385 0.4820 0.4256; 0.4923 0.5887 0.4180; 0.4132 0.2257 0.4026; 0.0686 0.3286 0.3942; 0.6146 0.9728 0.3875; 0.0156 0.8177 0.3810; 0.2513 0.6547 0.3462; 0.6545 0.5048 0.3400; 0.2029 0.1420 0.3324; 0.8469 0.2417 0.3258; 0.7935 0.8846 0.3087; 0.4358 0.9886 0.3038; 0.9715 0.6116 0.2883; 0.3696 0.4779 0.2867; 0.5981 0.3062 0.2506; 0.0231 0.1807 0.2444; 0.5750 0.8022 0.2420; 0.2207 0.9052 0.2332", "Hf": "0.4682 0.3650 0.7427; 0.5000 0.8840 0.7355; 0.8959 0.7562 0.7322; 0.2512 0.9816 0.6528; 0.8146 0.0504 0.6506; 0.2810 0.4540 0.6410; 0.8382 0.5266 0.6379; 0.6105 0.6473 0.5558; 0.1744 0.7166 0.5538; 0.6427 0.1150 0.5499; 0.2054 0.1875 0.5462; 0.9743 0.3033 0.4626; 0.5387 0.3759 0.4600; 0.0040 0.7734 0.4547; 0.5696 0.8483 0.4523; 0.3384 0.9645 0.3701; 0.9005 0.0338 0.3664; 0.3633 0.4357 0.3608; 0.9324 0.5079 0.3568; 0.6881 0.6093 0.2757; 0.2829 0.7227 0.2729; 0.7452 0.0964 0.2670; 0.2817 0.1585 0.2648", "Si": "0.0961 0.4311 0.7323"}}, "run_times": ["a crystal's r²SCAN+rVV10 relaxation in VASP, with steps from PET-MAD (12 atoms): 473 s on 16 vCPUs (AMD EPYC).", "a search of the faces with the learned potential PET-MAD, 2 runs (72 atoms): 221 to 235 s each on 16 vCPUs (Intel Xeon).", "a film's r²SCAN+rVV10 relaxation in VASP, with steps from PET-MAD, 11 runs (72 atoms): 533 to 2,113 s each on 16 vCPUs (AMD EPYC, Intel Xeon).", "a search of the dopants' sites with the learned potential PET-MAD, 6 runs (72 atoms): 124 to 302 s each on 32 vCPUs (AMD EPYC, Intel Xeon).", "a search of the dopants' sites with the learned potential PET-MAD, 3 runs (72 atoms): 30 to 72 s each on 8 vCPUs (AMD EPYC, Intel Xeon).", "a film's single points in VASP, in r²SCAN+rVV10, r²SCAN, PBEsol and the LDA, with Bader's charges by critic2, 4 runs (72 atoms): 1,295 to 2,513 s each on 16 vCPUs (AMD EPYC, Intel Xeon).", "a film's one-shot HSE06 single point in VASP, after one in r²SCAN+rVV10, 4 runs (72 atoms): 1,058 to 1,593 s each on 32 vCPUs (AMD EPYC, Intel Xeon).", "a crystal's single points in VASP, in r²SCAN+rVV10, r²SCAN, PBEsol and the LDA, with Bader's charges by critic2, 2 runs (12 atoms): 203 to 330 s each on 8 vCPUs (AMD EPYC).", "a crystal's one-shot HSE06 single point in VASP, after one in r²SCAN+rVV10, 3 runs (12 atoms): 104 to 345 s each on 8 vCPUs (AMD EPYC).", "a crystal's r²SCAN+rVV10 relaxation in VASP, with steps from PET-MAD (12 atoms): 447 s on 8 vCPUs (AMD EPYC).", "a crystal's single points in VASP, in r²SCAN+rVV10, r²SCAN, PBEsol and the LDA, with Bader's charges by critic2 (12 atoms): 176 s on 16 vCPUs (AMD EPYC)."]}